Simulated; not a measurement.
{"formula": "NbNiAs", "space_group": "Pnma", "property": "electron–phonon coupling and superconductivity", "method": {"name": "Harmonic phonons and their coupling to the electrons by linear response in r²SCAN, without spin–orbit coupling, and then the isotropic Eliashberg equations, with an assumed μ* of 0.13, the conventional value (arXiv:cond-mat/9604124), which we take at the phonons' root mean square energy", "program": "dft", "known_error": "In our tests on 39 superconductors it gave 0.3 to 5.5 times the measured transition temperature, and typically 1.3 times, on 20 its λ was typically 1.5 times the value inferred from experiment, and a few metals that hardly superconduct, or don't, got transitions of up to 12 K."}, "notes": ["The mesh of phonons stands for a supercell 11 Å wide. The electrons' smearing of 0.4 eV, with which the phonons were calculated, can hide a weak charge-density wave. For the sums over the Fermi surface, the phonons and their coupling were interpolated onto a much denser mesh.", "A transition temperature of zero means that none was found down to 0.1 K."], "caution": "Some of these results are doubtful; see the notes after them.", "values": {"electron_phonon_coupling_lambda": 0.11, "lambda_by_the_element_that_moves": {"Nb": 0.04, "Ni": 0.04, "As": 0.03}, "three_lowest_branches_share_of_lambda_percent": 19, "most_strongly_coupled_share_of_the_zone_that_gives_half_of_lambda_percent": 36, "superconducting_temperature_K": 0.0, "superconducting_temperature_at_other_mu_star_K": {"0.10": 0, "0.16": 0}, "superconducting_temperature_anisotropic_K": 0.0, "sommerfeld_coefficient_with_phonon_enhancement_mJ_per_K2_per_mol_of_formula_units": 0.97, "states_of_both_spins_at_fermi_level_per_eV_per_atom": 0.12, "plasma_energy_eV": 2.1, "root_mean_square_fermi_speed_1e6_m_per_s": 0.43, "coupling_weighted_logarithmic_mean_phonon_energy_meV": 17, "coupling_weighted_root_mean_square_phonon_energy_meV": 20, "lambda_times_mean_square_phonon_energy_meV2": 44, "phonon_energy_below_which_half_of_lambda_lies_meV": 18, "highest_phonon_energy_meV": 36}, "structure": {"cell": {"a": 6.315, "b": 3.699, "c": 7.259}, "sites": [["Nb", "4c", 0.0166, 0.25, 0.1636], ["Ni", "4c", 0.1613, 0.25, 0.5749], ["As", "4c", 0.2902, 0.25, 0.8813]], "relaxed_in": "r²SCAN", "starting_structure": "a calculated one from the Materials Project"}, "ground_state": {"method": "r²SCAN", "program": "dft", "energy_above_hull_meV_per_atom": 0, "magnetic_order": "none"}, "notes_on_the_results": {"notes": ["The density of states is averaged over much less than 0.1 eV, and a mean over that range differs from it.", "With an eighth of the points on the mesh for the Fermi surface, λ comes out within 1%. The full mesh's density of states is within 3% of the converged one. The phonons' own mesh wasn't refined. At q = (0, 0, 0.5), q = (0, 0.5, 0), q = (0, 0.5, 0.5), q = (0.5, 0, 0.5), q = (0.5, 0.5, 0) and q = (0.5, 0.5, 0.5) in the reciprocal axes of the cell that is given, where a distortion would double the primitive cell, the phonons are merely interpolated, so an instability there could be missed."]}, "run_times": {"this_property": ["r²SCAN single point, 2 runs (12 atoms): 11 s (48 k-points) and 38 s (500 k-points) on 4 vCPUs (AMD EPYC).", "r²SCAN relaxation (12 atoms, 108 k-points, 4 steps): 20 s on 4 vCPUs (AMD EPYC).", "r²SCAN relaxation (12 atoms, 224 k-points, 4 steps): 9 s on 16 vCPUs (AMD EPYC).", "r²SCAN DFPT electron–phonon coupling with its ground state, Boltzmann resistivity and Eliashberg equations (12 atoms, 324 k-points, 12-point q-mesh, 6,144-point fine k- and q-mesh): 47 min on 60 vCPUs (Intel Xeon).", "Together these used 47 vCPU-hours."]}}